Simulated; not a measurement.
{"formula": "Na3Tl2NbSe6", "space_group": "C2/m", "property": "optical response and colour of a metal", "method": {"name": "r²SCAN+rVV10", "program": "dft", "known_error": "In our tests on 21 metals, its reflectance near 633 nm missed the measured one by 4 percentage points in the median, but by 19 to 28 in copper, TiN and AuAl₂, and in an earlier test by 38 in VN."}, "notes": ["The spectrum is that of independent particles, without local fields or spin–orbit coupling. The free electrons' damping isn't calculated, but taken as 0.1 eV. The transitions between bands are smeared by 0.1 eV, and their lifetimes, which would smooth peaks and dips, are left out.", "A reflectance is a flat surface's at normal incidence, and the colour is that of its mirror reflection in daylight. They and ε are means over polarisations. The film is free-standing and has that mean ε, and the sunlight is AM1.5G. The sphere is far smaller than the wavelength, and a value for a range is a mean over photon energy. The dip is the lowest clear local minimum from 390 to 750 nm, and its place is only rough.", "The lowest plasmon is taken as the first energy at which ε₁ rises through zero with an ε₂ under 2, or under 5 if that zero is sharp. The strongest peak of energy loss can lie far higher. Over 8 eV ε₁ often grazes zero, so the plasmon can be many eV wide, and another zero could have counted. Its energy hasn't been tested against measurement."], "values": {"unscreened_plasma_energy_of_free_electrons_eV": 1.89, "least_unscreened_plasma_energy_over_polarisations_eV": 0.27, "polarisation_of_plasmon_and_onset": "in the direction in which the crystal conducts best", "lowest_plasmon_eV": 15.01, "interband_onset_eV": null, "reflectance_percent": {"450 nm": 22, "550 nm": 28, "633 nm": 31, "650 nm": 31}, "permittivity_at_633_nm": {"ε1": 4.0, "ε2": 5.6}, "dip_in_reflectance": {"wavelength_nm": 400, "reflectance_percent": 18}, "interband_ε2": {"0.5 eV": 68, "0.75 eV": 11, "1 eV": 5.7, "1.25 eV": 6.2, "1.5 eV": 5.3, "2 eV": 5.5, "3 eV": 3.6, "5 eV": 9.2}, "colour_CIELAB": {"L*": 60, "a*": -1, "b*": 10, "C*": 10}, "sunlight_absorbed_by_an_opaque_piece_percent": 62, "daylight_through_a_10_nm_film_percent": 56, "width_of_hyperbolic_range_eV": 0.43, "absorption_of_a_small_sphere_in_water_um2_per_um3": {"400 to 700 nm": 19, "700 to 1350 nm": 12}, "mean_interband_ε2_from_800_to_2500_nm": 13}, "structure": {"cell": {"a": 7.131, "b": 12.329, "c": 7.101, "beta": 109.89}, "sites": [["Na", "2a", 0, 0, 0], ["Na", "4g", 0, 0.3218, 0], ["Tl", "4h", 0, 0.1649, 0.5], ["Nb", "2d", 0, 0.5, 0.5], ["Se", "4i", 0.28, 0, 0.727], ["Se", "8j", 0.2251, 0.3498, 0.7272]], "relaxed_in": "r²SCAN+rVV10", "starting_structure": "a calculated one from the Alexandria database"}, "ground_state": {"method": "r²SCAN+rVV10", "program": "dft", "energy_above_hull_meV_per_atom": 23, "magnetic_order": "none"}, "notes_on_the_results": {"notes": ["The free electrons' plasma energy is 1.89 eV (2.4 along a, 2.2 along b and 0.3 perpendicular to the ab plane). The plasmon is given for light polarised in the direction in which the crystal conducts best. That polarisation's ε₁ first rises through zero at 0.22 eV, but with an ε₂ of 109 that is too damped to count as a plasmon. The lowest zero that is sharp, or has little loss, is the plasmon at 15.01 eV.", "Up to 8 eV, the mean ε₂ of the transitions between bands has local peaks of 74 at 0.4 eV and 9.3 at 5.0 eV. For light polarised in the direction in which the crystal conducts best, the ε₂ of the transitions between bands is already over 1 at 0.3 eV, the lowest energy that is looked at, so no onset is given. A clear window, in which it stays under 1 just above the plasmon, is looked for only where the plasmon lies under 5 eV.", "At 633 nm, depending on the polarisation, the reflectance runs from 30 to 32%, a contrast of 2 points.", "Between 0.5 and 5 eV, a small sphere of it in water absorbs with its most prominent peak at 2.68 eV, where its cross-section for each volume is 22 μm² per μm³ and ε is 1.5 + 3.9i for the polarisation that absorbs most. By 5 eV that cross-section has risen further, to 38. The sphere's plasmon needs ε₁ near −3.5 and a small ε₂.", "From 0.59 eV to 1.02 eV the crystal is hyperbolic: ε₁ is negative for one polarisation and positive for another, and in both larger in size than ε₂. The loss matters least at 0.80 eV, where ε is −28 + 13i along a and 9.8 + 0.20i perpendicular to the ab plane. Its lower end is set by the negative ε₁, and just beyond it ε is −63 + 67i along a. Its upper end is set by the negative ε₁, and just beyond it ε is −8.6 + 8.8i along a."]}, "run_times": {"this_property": ["r²SCAN+rVV10 single point with independent-particle optics (12 atoms, 6×6×6 k-mesh, 169 bands, k·p interpolation between the k-points): 91 s on 16 vCPUs (Intel Xeon)."]}}